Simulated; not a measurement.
{"formula": "Si(CN2)2", "space_group": "Pn-3m", "property": "point defect", "of": {"defect": "N vacancy"}, "method": {"name": "DD-RSH-CAM supercell at one k-point, with the atoms relaxed from where r²SCAN left them after a search in PBEsol, and corrected for its size, with r²SCAN's changes of energy in a larger supercell of 126 atoms", "program": "VASP 6.6.1, with our DFT code for the band gap and the permittivities, and pydefect 0.10.1 for the correction", "known_error": "Seven anion vacancies' levels were 0.2 eV from measured ones on average; those tests had no larger supercell and no relaxation in the hybrid."}, "notes": ["Charges from +3 to −1 were calculated, in a supercell of 56 atoms whose images lie 11.5 Å apart. There, at one mean-value k-point, away from Γ, VASP relaxed nine defect structures with PBEsol, and then, with r²SCAN, the best at each charge that the defect held. A relaxation stops, often at its first step in the second functional, once it is predicted to gain under 4 meV more in the first or 8 meV in the second, and that gain is counted. One that runs out of steps may have up to 50 meV left. The size correction (after Kumagai and Oba) uses a static permittivity of 4.5.", "Only the nearest neighbours are listed, so longer bonds may be left out.", "The remaining notes are on the crystal's structure and ground state.", "The gap in r²SCAN is typically 20 to 30% too narrow, by our tests."], "caution": "Some of these results are doubtful; see the notes after them.", "structure": {"origin_choice": 2, "cell": {"a": 6.641}, "sites": [["Si", "2a", 0.25, 0.25, 0.25], ["C", "4b", 0, 0, 0], ["N", "8e", 0.1043, 0.1043, 0.1043]], "relaxed_in": "r²SCAN", "starting_structure": "a calculated one from the Materials Project"}, "values": {"host_band_gap_eV": 7.92, "stable_charges": null, "transition_levels": [{"charges": "+1/-1", "above_valence_band_eV": null, "below_conduction_band_eV": null}]}, "ground_state": {"method": "r²SCAN", "program": "our DFT code", "energy_above_hull_meV_per_atom": 222, "magnetic_order": "none"}, "notes_on_the_results": {"notes": ["The perfect crystal gains by a distortion that a defect or a carrier set off in another calculation, so it is probably unstable at 0 K, and these numbers are for the undistorted form.", "From another starting structure this defect rearranged the whole cell, so a lower form exists, its energies are upper limits, and its levels may be wrong.", "VASP then relaxed the perfect cell and three of the defect's structures in DD-RSH-CAM, on the same lattice. The perfect cell's atoms moved by up to 0.01 Å, which gained 0.19 eV, and the defect's structures were given the same moves beforehand. The valence-band top is the perfect cell's highest level, moved by r²SCAN's step from its k-point to the true top. The gap of 7.92 eV is DD-RSH-CAM's by our DFT code on r²SCAN's structure, plus the 0.01 eV by which relaxing widened it at the cell's k-point. DD-RSH-CAM's share of exact exchange falls from 100% at short range to 40% at long range, which is the inverse of the crystal's electronic permittivity, and is half way between at 0.4 Å.", "At a charge of 0 the relaxation missed a lower structure, that of the next charge, so its levels aren't settled.", "With r²SCAN, VASP also relaxed the states that are stable or nearly so in a larger supercell, of 126 atoms whose images lie 14.9 Å apart, and corrected them likewise. That changed their energies by −0.24 eV at +1, −0.37 eV at 0 and −0.13 eV at −1. DD-RSH-CAM wasn't run in that cell, and its energies at those charges are given the same changes. A still larger cell might move a level by up to as much again, either way.", "As the Fermi level rises through the gap, the defect's charge seems to go from +1 to −1. (+1/−1) isn't settled, and came out 4.46 eV above the valence-band top and 3.46 eV below the conduction-band bottom. It takes more than one electron at once (negative U), and there the charge 0 lies 0.27 eV higher.", "Counting from the valence-band top, the study from r²SCAN's energies, in HSE06's gap of 5.6 eV, has (+1/0) at 2.90 eV; (0/−1) at 4.15 eV. That puts (+1/0) 2.66 eV and (0/−1) 1.41 eV below HSE06's conduction-band bottom.", "At a charge of +1, its nearest C (at first 1.19 Å away) moves about 0.5 Å inwards. At a charge of −1, one C atom nearby moves 1.2 Å away from the site, and then has 1 N at 1.17 Å.", "The defect's own relaxation in DD-RSH-CAM gained 0.20 eV at +1, 0.10 eV at 0 and 0.50 eV at −1.", "The following capture's numbers are only for information, and aren't settled, since one of its two states isn't counted as stable. At a charge of −1 the defect can capture a hole from the valence-band top, which frees 4.19 eV. Its luminescence isn't settled, since with the atoms held the charge of 0 came out below its relaxed state, so these numbers are only for information. The relaxation is −0.19 eV within the cell, and 0.15 eV with the correction for its size, which would put the emission's peak at 4.03 eV. This capture is at the level (0/−1), 4.19 eV above the valence-band top and 3.73 eV below the conduction-band bottom. That isn't among the levels above, since the state at a charge of 0 misses being stable by 0.27 eV where it comes nearest. In that state, with one unpaired electron and 78% of the atoms' spin on one C and one N, its nearest C (at first 1.19 Å away) moves about 0.4 Å inwards.", "The remark that a lower form exists rests on a run at a charge of −3, beyond the charges that were calculated here. So a further charge may be stable, but that doesn't show a lower form at any of these."]}, "run_times": {"this_property": ["Our DFT code, r²SCAN DFPT permittivity and Born charges with their ground state (14 atoms, 32 k-points, further k-points of its own for the field's response): 12 s on 4 vCPUs (AMD EPYC).", "Our DFT code, RPA@r²SCAN dielectric matrix at one q-point with its ground state (14 atoms, 4 k-points, 1,222 empty bands, 150 eV screening cutoff): 36 s on 16 vCPUs (AMD EPYC).", "Our DFT code, DD-RSH-CAM single point (14 atoms, 3×3×3 k-mesh): 8 s on 16 vCPUs (AMD EPYC).", "Our DFT code, DD-RSH-CAM's screened stand-in single point with band energies (14 atoms, 3×3×3 k-mesh, bands at 5 k-points): 30 s on 16 vCPUs (AMD EPYC).", "Our DFT code, r²SCAN single point (14 atoms, 32 k-points): 8 s on 4 vCPUs (Intel Xeon Platinum 8375C).", "Our DFT code, HSE06 single point with band energies (14 atoms, 3×3×3 k-mesh, bands at 5 k-points): 19 s on 16 vCPUs (AMD EPYC).", "Our DFT code, r²SCAN single point with band energies (14 atoms, 54 k-points, bands at 4 k-points): 4 s on 4 vCPUs (Intel Xeon 6975P-C).", "Our DFT code, r²SCAN DFPT Γ-point phonons, permittivity and Born charges with their ground state (14 atoms, 32 k-points, further k-points of its own for the field's response): 32 s on 4 vCPUs (Intel Xeon 6975P-C).", "pydefect, finite-size charge corrections, 13 runs: 2 to 3 s each on 4 vCPUs, summing to 27 s.", "Its runs, timed or not, include those on the perfect crystal, and the semilocal search for the defect's structures."]}}